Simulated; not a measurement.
{"formula": "BiMgSc2O6", "space_group": "R3", "property": "band gap", "method": {"name": "HSE06, without phonons or spin–orbit coupling, but for the values that name the coupling", "program": "dft", "known_error": "We have no test on such magnets, and in our tests on 44 magnetic insulators of 3d metals HSE06 missed the measured gap by 0.7 eV on average."}, "notes": ["Whether the gap is direct is judged in the zone of the magnetic cell, which is twice as large as the crystal's primitive cell and folds its bands.", "That is with the moments along c, and is only an estimate, since a magnet's band edges may be other states in the two methods.", "The remaining notes are on the crystal's structure and ground state.", "r²SCAN can choose the wrong magnetic order, or give one to a crystal that really has none."], "caution": "The crystal's structure or ground state is in some doubt; see the notes after the results.", "structure": {"cell": {"a": 5.435, "c": 14.383}, "sites": [["Bi", "3a", 0, 0, 0], ["Mg", "3a", 0, 0, 0.4944], ["Sc", "3a", 0, 0, 0.2809], ["Sc", "3a", 0, 0, 0.7875], ["O", "9b", 0.008, 0.7019, 0.8868], ["O", "9b", 0.0313, 0.395, 0.055]], "relaxed_in": "r²SCAN", "starting_structure": "a calculated one from the Alexandria database"}, "values": {"band_gap_eV": 1.27, "gap_type": "indirect", "least_direct_gap_eV": 1.34, "band_gap_with_spin_orbit_eV": 1.28, "sizes_of_the_largest_moments_within_atomic_spheres_μB": {"O": 0.18, "Bi": 0.12}}, "ground_state": {"method": "r²SCAN", "program": "dft", "energy_above_hull_meV_per_atom": 98, "band_gap_eV": 0.52, "band_gap_with_spin_orbit_eV": 0.53, "magnetic_order": "antiferromagnetic"}, "notes_on_the_results": {"notes": ["The gap with spin–orbit coupling is HSE06's, plus the 0.01 eV that the coupling adds to the gap in r²SCAN on this structure.", "The coupling changes the ground state's gap by at most a third, and on average narrows its direct gaps by under a third of the least one, so the bands are taken not to be inverted by it.", "The remaining notes are on the crystal's structure and ground state.", "By the formula's charges, its Bi has a partly filled s shell, so in the real crystal those ions may split into two valences, and have no moments. In our tests the lowest forms of BaBiO₃, SrBiO₃ and BiO₂ had two Bi sites and no moments."]}, "run_times": {"this_property": ["HSE06 single point with band energies (20 atoms, 32 k-points, bands at 4 k-points, spin-polarised): 75 s on 16 vCPUs (AMD EPYC)."]}}